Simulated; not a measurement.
{"formula": "CaCu2GaF8", "space_group": "C2/m", "property": "band gap", "method": {"name": "HSE06, without phonons or spin–orbit coupling", "program": "dft", "known_error": "In our tests on 44 magnetic insulators of 3d metals, HSE06 missed the measured gap, mostly an edge of absorption, by 0.7 eV on average, and was usually too wide."}, "notes": ["The least direct gap is taken within one spin.", "HSE06's band edges were sought on its k-mesh, at points where the ground state's bands lie at or near their edges, and where its own levels pointed to a narrower gap. So a place that symmetry doesn't fix is usually taken from those bands, and is only rough.", "Coordinates of k are in the reciprocal axes of the conventional cell.", "The remaining notes are on the crystal's structure and ground state.", "Without a U, r²SCAN can turn an insulating oxide or halide with moments into a metal.", "r²SCAN can give a metal moments that are too large, or that the real one lacks, and can choose the wrong order."], "caution": "The crystal's structure or ground state is in some doubt; see the notes after the results.", "structure": {"cell": {"a": 6.893, "b": 6.727, "c": 6.633, "beta": 95.32}, "sites": [["Ca", "2a", 0, 0, 0], ["Cu", "4i", 0.4836, 0, 0.7425], ["Ga", "2c", 0, 0, 0.5], ["F", "4i", 0.2755, 0, 0.518], ["F", "4i", 0.3186, 0, 0.0277], ["F", "8j", 0.0042, 0.1909, 0.7129]], "relaxed_in": "r²SCAN", "starting_structure": "a calculated one from the Alexandria database"}, "values": {"band_gap_eV": 0.16, "gap_type": "indirect", "valence_top_at": "near k = (0, 0.6, 0)", "conduction_bottom_at": "near k = (0.53, 0, 0.2)", "least_direct_gap_eV": 0.23, "least_direct_gap_at": "near k = (0.53, 0, 0.2)", "sizes_of_the_largest_moments_within_atomic_spheres_μB": {"Cu": 0.44}}, "ground_state": {"method": "r²SCAN", "program": "dft", "energy_above_hull_meV_per_atom": 83, "band_gap_eV": 0.0, "magnetic_order": "ferromagnetic", "kind_of_order_is_decided_in_this_method": false}, "notes_on_the_results": {"notes": ["Both edges belong to the minority spin.", "The remaining notes are on the crystal's structure and ground state.", "The magnetic order is undecided, since the lowest states are too close to rank with confidence.", "The ground state's Fermi level lies about 0.2 eV above a gap of about 0.7 eV, with 1 electron between them for every 12 atoms, and about 0.1 eV below a gap of about 1.4 eV, with 1 hole between them for every 12 atoms."]}, "run_times": {"this_property": ["HSE06 single point with band energies, 4 runs (12 atoms, 108 k-points, spin-polarised): from 65 s (bands at 11 k-points) to 97 s (bands at 14 k-points) on 16 vCPUs (AMD EPYC), summing to 5.2 min.", "PBEsol+U single point, 2 runs (12 atoms, 18 k-points, spin-polarised): 5 to 8 s each on 4 vCPUs (AMD EPYC).", "PBEsol+U search for the lowest filling of the orbitals (12 atoms, 18 k-points, spin-polarised, light settings): 20 s on 4 vCPUs (AMD EPYC).", "HSE06 single point with band energies (12 atoms, 108 k-points, bands at 11 k-points, spin-polarised): 6.3 min on 16 vCPUs (AMD EPYC).", "Together these used 3.1 vCPU-hours."]}}